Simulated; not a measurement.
{"material": "amorphous SiO₂/largely crystalline HfO₂ with an oxide layer of 50% Dy and 50% In, at 3.6×10¹⁴ cations/cm²", "family": "thinner and thicker dipole layers between amorphous silica and largely crystalline hafnia", "design": {"dopant": "Dy", "codopant": "In", "share": 50, "cations": 4}, "added_cations_1e14_per_cm2": {"Dy": 1.81, "In": 1.81}, "method": "Learned potentials made this structure. NEP89 quenched the two films, and PET-MAD relaxed them, and then, with every mass set to 25 u, melted the middle of the stack at 5000 K, held it at 3200 K for 4.5 ps, cooled it to 1400 K in 9 ps and then to 100 K, and relaxed it. r²SCAN in our DFT code at 500 eV (PAW, Γ point, dipole correction) then relaxed it for up to 12 steps, towards 0.12 eV/Å. Atoms tagged 0 stayed where the potentials put them, and those tagged 2 moved as one body. The undoped stacks' and crystalline oxides' values were calculated beforehand in our DFT code, with the same PAW files. A threshold shift is the vacuum step of a blank, which is the same stack with a layer of HfO₂, less this stack's. The learned potential is poor for open 4f shells, so it melted Y in place of Dy, and only the DFT relaxation tells the two apart. There Dy is trivalent, with its 4f electrons held in the core, so their levels are left out of the gap. The blank's layer has as many cations as this one. What HSE06 adds to the blank is taken from a blank with eight. No cell was tested for whether bonds still join the silica to the hafnia.", "check_against_measurements": "At this dose the method failed its check. With La, Al and Y, mean shifts from the blank were 0.165 V off, where predicting no shift gives 0.166, though the three came out in the measured order. From the stack with no layer, which wasn't the check's zero, they were 0.05 V off. The measured values were interpolated or scaled from other doses, and the other elements and quantities are unchecked at this one. Measured with Dy alone, in other stacks: about −0.25 V from a 1 nm cap, of which an unknown share reached the interface (Van Elshocht et al., Journal of Vacuum Science and Technology B 27, 209, 2009). No measured shift was compared for In.", "limits": "There is no silicon channel, gate metal or fixed charge, and the layer was put at the interface by hand. The potentials have no explicit long-range electrostatics. PET-MAD's energies favour large dipoles more than r²SCAN's do, so it probably exaggerates differences between layers. The slab's free faces can set its gap. The melt's height is fixed by an assumed volume for each oxide, which the added thickness mostly repeats.", "note": "This is one small glass. Its step scatters from glass to glass by 0.6 to 1.2 V, depending on the layer, so only the mean of many is a prediction. A state's shares are as our DFT code divides it among the atoms, and another division would give other shares.", "caution": "Some of these results are doubtful; see the notes after them.", "zero_of_the_shifts": "The blank only adds HfO₂ to HfO₂, which should shift nothing, yet its vacuum step lies 0.21 ± 0.05 V from that of the stack with no layer, for an unknown cause. So the zero of these shifts is unsure by about that much, and those from the blank were mostly more negative than the measured ones. This layer's mean shift is negative from the blank and positive from the stack with no layer, so the calculation doesn't show which way it moves a threshold.", "threshold_shift_of_all_cells_V": {"mean": -0.118, "standard_error": 0.064, "cells": 128, "mean_from_the_stack_with_no_layer": 0.095}, "r2SCAN": {"vacuum_step_hafnia_less_silica_eV": -1.488, "slab_gap_eV": 3.777, "highest_filled_state_shares": {"O": 0.94, "Si": 0.0, "Hf": 0.03, "In": 0.01, "Dy": 0.02}, "lowest_empty_state_shares": {"O": 0.49, "Si": 0.0, "Hf": 0.45, "In": 0.05, "Dy": 0.0}, "threshold_shift_V": 0.368, "largest_force_left_eV_per_angstrom": 0.074, "dopants": {"Dy": {"effective_coordination_number": 4.97, "oxygen_bond_angstrom": 2.248, "share_of_its_oxygens_on_Si": 0.55, "share_of_its_oxygens_on_Hf": 0.82}, "In": {"effective_coordination_number": 4.86, "oxygen_bond_angstrom": 2.122, "share_of_its_oxygens_on_Si": 0.0, "share_of_its_oxygens_on_Hf": 1.0}}, "Si_O_Si_bridges": 41, "oxygens_on_one_Si": 14, "O_O_bonds": 0}, "HSE06_on_that_structure": {"vacuum_step_hafnia_less_silica_eV": -1.6, "slab_gap_eV": 4.795}, "structure_from_the_learned_potentials": {"cell_angstrom": [10.5, 10.5, 28.0], "elements": "O O O O Si O O Si O O O Si O O Si O O Si O O O O O O O O O O Si O Si O Si O O Si O Si O O O O Si O Si O O Si O O Si Si Si O O Si O O O O O Si Si O Si Si O Si Si Si O O O O O O O O O O O Hf Hf O Hf Hf O O O O O O O O O O O O O Hf O Hf O Hf O O O Hf O O O O Hf O O O O O Hf O Hf O Hf Hf Hf Hf Hf Hf Hf Hf O O O Hf Hf O O Hf O O O Hf O Hf In In O O O O O Dy O Dy", "tags": "1011110101001111001100110100100110001000100101010101011100000001010010011121111122212121112221212222221212111222111122121121111121221222222211121111111111", "positions_angstrom": [[0.941, 1.921, 9.948], [8.316, 8.392, 5.512], [3.855, 2.381, 12.72], [0.494, 9.641, 12.416], [10.363, 1.703, 15.034], [0.593, 3.397, 12.014], [6.318, 6.711, 5.333], [5.086, 2.504, 11.651], [1.421, 1.264, 5.587], [6.97, 0.518, 10.197], [6.534, 1.057, 6.012], [5.37, 5.598, 6.025], [4.982, 9.389, 10.448], [4.042, 5.096, 9.707], [9.192, 7.547, 10.802], [5.072, 9.958, 13.763], [9.181, 1.003, 5.653], [1.27, 0.757, 8.884], [7.936, 10.158, 12.595], [9.096, 1.654, 11.408], [0.269, 9.429, 5.788], [5.67, 9.144, 5.82], [8.664, 7.655, 12.324], [3.513, 7.545, 9.134], [2.613, 5.385, 7.628], [3.104, 5.027, 12.278], [7.86, 4.992, 8.189], [8.038, 2.604, 7.37], [4.328, 5.283, 11.298], [3.978, 0.631, 5.788], [2.709, 4.539, 6.244], [8.965, 6.107, 10.152], [3.988, 8.108, 10.578], [3.137, 3.019, 6.541], [5.168, 0.045, 8.085], [8.206, 8.943, 8.412], [1.363, 9.925, 9.778], [0.126, 0.5, 6.17], [1.202, 4.577, 5.651], [2.591, 0.856, 7.957], [3.18, 0.182, 15.513], [9.595, 8.329, 7.833], [6.825, 8.054, 6.094], [5.435, 4.094, 11.506], [2.78, 1.459, 6.456], [4.701, 1.626, 10.304], [8.992, 4.563, 5.85], [2.981, 3.751, 16.81], [10.44, 6.802, 5.859], [6.446, 1.847, 12.333], [10.389, 5.257, 6.332], [1.208, 9.019, 11.121], [3.793, 6.082, 8.468], [0.284, 7.768, 10.671], [9.471, 3.623, 9.874], [7.668, 0.918, 11.641], [3.939, 5.173, 5.356], [8.042, 10.459, 7.846], [7.034, 8.044, 7.723], [0.086, 0.824, 7.783], [4.993, 6.322, 7.425], [9.786, 8.22, 6.218], [7.77, 4.099, 6.839], [8.3, 8.679, 9.993], [9.235, 4.966, 9.058], [5.436, 0.288, 9.691], [6.305, 4.276, 6.181], [5.329, 0.082, 6.462], [10.288, 2.64, 10.855], [7.97, 1.132, 6.734], [10.423, 5.112, 7.967], [2.717, 8.514, 11.466], [4.192, 4.622, 17.47], [7.781, 1.801, 17.08], [5.785, 7.045, 22.613], [9.762, 6.981, 19.116], [6.368, 3.588, 18.758], [2.456, 7.874, 14.533], [4.76, 0.074, 19.045], [5.424, 7.412, 14.614], [8.548, 1.794, 20.85], [1.828, 8.79, 22.239], [4.414, 0.042, 21.14], [4.847, 6.909, 11.39], [9.661, 3.544, 21.14], [5.713, 5.403, 18.421], [5.826, 5.288, 20.657], [10.03, 7.432, 14.802], [3.294, 3.388, 15.253], [6.791, 6.987, 17.601], [8.227, 7.04, 22.665], [2.975, 0.041, 22.664], [3.298, 5.292, 20.852], [7.155, 10.046, 18.092], [0.534, 7.043, 22.611], [2.607, 2.387, 17.763], [5.785, 3.541, 22.615], [0.577, 8.79, 20.654], [2.975, 3.541, 22.667], [1.827, 5.291, 22.239], [8.226, 0.041, 22.663], [7.08, 8.79, 22.24], [1.206, 1.977, 14.258], [1.828, 1.789, 22.239], [9.536, 5.516, 16.731], [0.576, 5.292, 20.653], [9.782, 0.265, 18.895], [8.847, 0.146, 17.046], [4.663, 7.008, 19.103], [3.298, 1.793, 20.851], [8.55, 8.791, 20.85], [8.547, 5.292, 20.849], [8.221, 7.285, 16.045], [5.035, 1.61, 16.855], [0.912, 4.998, 14.316], [7.779, 8.788, 14.851], [8.226, 3.543, 22.667], [5.826, 1.783, 20.657], [9.478, 4.788, 14.871], [0.575, 1.782, 20.655], [2.076, 3.613, 13.344], [10.219, 3.519, 18.977], [7.078, 1.79, 22.241], [5.742, 8.683, 18.505], [0.726, 1.786, 18.546], [0.268, 5.434, 18.374], [6.332, 1.643, 18.348], [4.075, 8.727, 15.04], [4.412, 3.543, 21.143], [3.464, 0.371, 17.439], [2.975, 7.041, 22.665], [5.826, 8.789, 20.657], [1.444, 7.07, 17.662], [9.664, 0.042, 21.138], [7.078, 5.291, 22.241], [3.298, 8.791, 20.85], [0.535, 3.543, 22.609], [4.413, 7.043, 21.14], [5.785, 0.042, 22.613], [0.534, 0.042, 22.611], [9.394, 8.693, 17.066], [9.528, 9.074, 13.669], [4.385, 8.977, 17.075], [9.664, 7.042, 21.138], [1.367, 6.652, 15.614], [0.472, 8.705, 18.49], [1.615, 4.616, 16.977], [9.26, 2.863, 14.751], [9.652, 0.218, 14.947], [0.012, 1.605, 16.698], [1.77, 10.423, 18.399], [6.462, 8.354, 13.069], [7.862, 5.813, 14.692], [4.627, 1.465, 14.596]]}, "structure_after_r2SCAN": {"cell_angstrom": [10.5, 10.5, 28.0], "elements": "O O O O Si O O Si O O O Si O O Si O O Si O O O O O O O O O O Si O Si O Si O O Si O Si O O O O Si O Si O O Si O O Si Si Si O O Si O O O O O Si Si O Si Si O Si Si Si O O O O O O O O O O O Hf Hf O Hf Hf O O O O O O O O O O O O O Hf O Hf O Hf O O O Hf O O O O Hf O O O O O Hf O Hf O Hf Hf Hf Hf Hf Hf Hf Hf O O O Hf Hf O O Hf O O O Hf O Hf In In O O O O O Dy O Dy", "tags": "1011110101001111001100110100100110001000100101010101011100000001010010011121111122212121112221212222221212111222111122121121111121221222222211121111111111", "positions_angstrom": [[0.947, 1.921, 9.947], [8.316, 8.392, 5.512], [3.917, 2.382, 12.569], [0.486, 9.646, 12.358], [10.433, 1.744, 14.909], [0.582, 3.474, 11.957], [6.318, 6.711, 5.333], [5.169, 2.55, 11.548], [1.421, 1.264, 5.587], [7.009, 0.479, 10.188], [6.534, 1.057, 6.012], [5.37, 5.598, 6.025], [4.972, 9.421, 10.418], [4.08, 5.083, 9.682], [9.242, 7.543, 10.776], [5.206, 9.928, 13.59], [9.181, 1.003, 5.653], [1.27, 0.757, 8.884], [7.977, 10.139, 12.58], [9.121, 1.657, 11.41], [0.269, 9.429, 5.788], [5.67, 9.144, 5.82], [8.739, 7.645, 12.304], [3.499, 7.543, 9.125], [2.613, 5.385, 7.628], [3.189, 5.038, 12.229], [7.86, 4.992, 8.189], [8.038, 2.604, 7.37], [4.407, 5.306, 11.254], [3.978, 0.631, 5.788], [2.709, 4.539, 6.244], [8.983, 6.095, 10.162], [4.007, 8.123, 10.548], [3.137, 3.019, 6.541], [5.168, 0.045, 8.085], [8.206, 8.943, 8.412], [1.39, 9.92, 9.759], [0.126, 0.5, 6.17], [1.202, 4.577, 5.651], [2.591, 0.856, 7.957], [3.363, 0.272, 15.318], [9.595, 8.329, 7.833], [6.825, 8.054, 6.094], [5.545, 4.136, 11.449], [2.78, 1.459, 6.456], [4.804, 1.696, 10.196], [8.992, 4.563, 5.85], [3.189, 3.756, 16.567], [10.44, 6.802, 5.859], [6.488, 1.853, 12.292], [10.389, 5.257, 6.332], [1.238, 9.009, 11.092], [3.793, 6.082, 8.468], [0.333, 7.75, 10.623], [9.443, 3.602, 9.846], [7.711, 0.891, 11.622], [3.939, 5.173, 5.356], [8.042, 10.459, 7.846], [7.034, 8.044, 7.723], [0.086, 0.824, 7.783], [4.993, 6.322, 7.425], [9.786, 8.22, 6.218], [7.77, 4.099, 6.839], [8.325, 8.668, 9.99], [9.235, 4.966, 9.058], [5.473, 0.296, 9.668], [6.305, 4.276, 6.181], [5.329, 0.082, 6.462], [10.292, 2.656, 10.833], [7.97, 1.132, 6.734], [10.423, 5.112, 7.967], [2.744, 8.509, 11.458], [4.404, 4.775, 16.959], [8.116, 1.98, 17.49], [6.162, 7.021, 22.44], [10.073, 6.995, 18.929], [5.605, 3.472, 18.837], [2.339, 8.171, 14.42], [5.008, 0.064, 18.867], [5.26, 7.325, 14.341], [8.924, 1.77, 20.677], [2.204, 8.767, 22.066], [4.791, 0.018, 20.967], [4.908, 6.931, 11.315], [10.038, 3.52, 20.966], [5.735, 5.406, 18.226], [6.202, 5.265, 20.484], [10.117, 7.326, 14.654], [3.41, 3.297, 15.03], [6.975, 6.951, 17.52], [8.604, 7.016, 22.492], [3.352, 0.018, 22.49], [3.675, 5.268, 20.678], [7.31, 10.012, 17.792], [0.911, 7.02, 22.438], [2.907, 2.406, 17.566], [6.162, 3.517, 22.441], [0.954, 8.766, 20.481], [3.352, 3.517, 22.494], [2.204, 5.267, 22.066], [8.603, 0.017, 22.49], [7.456, 8.767, 22.067], [1.239, 1.916, 14.051], [2.204, 1.766, 22.066], [9.758, 5.504, 16.584], [0.952, 5.268, 20.48], [10.096, 0.239, 18.756], [9.024, 0.224, 16.999], [4.81, 6.992, 18.898], [3.675, 1.769, 20.677], [8.926, 8.767, 20.677], [8.924, 5.269, 20.676], [8.449, 7.276, 16.053], [5.363, 1.561, 16.606], [1.086, 4.984, 14.227], [7.831, 8.667, 14.796], [8.603, 3.519, 22.494], [6.202, 1.76, 20.484], [9.582, 4.882, 14.675], [0.952, 1.759, 20.482], [2.164, 3.569, 13.228], [10.521, 3.508, 18.834], [7.455, 1.766, 22.068], [5.931, 8.677, 18.299], [1.018, 1.795, 18.363], [0.534, 5.412, 18.19], [6.415, 1.683, 18.303], [4.104, 8.776, 14.839], [4.789, 3.519, 20.97], [3.723, 0.404, 17.216], [3.352, 7.017, 22.491], [6.203, 8.766, 20.484], [1.704, 7.052, 17.442], [10.041, 0.019, 20.965], [7.455, 5.268, 22.068], [3.675, 8.768, 20.677], [0.912, 3.52, 22.436], [4.79, 7.02, 20.967], [6.162, 0.019, 22.44], [0.911, 0.018, 22.438], [9.673, 8.79, 16.881], [9.567, 9.08, 13.648], [4.592, 8.996, 16.856], [10.04, 7.018, 20.965], [1.537, 6.662, 15.402], [0.777, 8.712, 18.289], [1.822, 4.573, 16.831], [9.358, 2.945, 14.691], [9.61, 0.307, 14.862], [0.212, 1.639, 16.547], [2.056, 10.44, 18.195], [6.535, 8.256, 12.988], [7.904, 5.825, 14.741], [4.868, 1.464, 14.379]]}, "notes_on_the_results": {"known_limit": "Where our DFT code holds a lanthanide's 4f shell in the core, it uses pslibrary's PAW files with an added f projector. That projector was set by agreement with VASP, so a repeat in VASP isn't wholly independent. "}, "run_times": ["melt and quench of 2 cells with the learned potential PET-MAD, 64 runs (154 atoms): 1,740 to 5,097 s each on 4 vCPUs (AMD EPYC, Intel Xeon).", "r²SCAN relaxation in our DFT code, 128 runs (154 atoms): 79 to 1,364 s each on 16 vCPUs (AMD EPYC, Intel Xeon).", "HSE06 single point in our DFT code, 4 runs (154 atoms): 399 to 471 s each on 16 vCPUs (AMD EPYC)."]}